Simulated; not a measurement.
{"formula": "BiCu3O2(SeO3)2Cl", "space_group": "Pmmn", "property": "magnetic ordering temperature, exchange couplings and magnons", "method": {"name": "r²SCAN+U+rVV10 (U = 3 eV on Cu) fit to collinear orders' energies, with a classical Monte Carlo", "program": "The DFT code and UppASD 6.0.2", "known_error": "Our tests had too few crystals with such spins to give its error."}, "notes": ["These values belong to the calculated collinear order, which may well not be the real one, and another order would have others.", "The couplings are from the energies of collinear orders, with the relaxed crystal held. 15 runs were made, in cells of up to 60 atoms. The k-meshes have 12 to 24 points.", "Without a U, this fit gave KCuF₃ five times its measured temperature, so with spins on Cu its temperatures may be far too high.", "The Curie–Weiss temperature is much rougher than an ordering temperature, and can have the wrong sign where couplings compete.", "A coupling's neighbours are the number of such pairs that an atom of its first site has, on average.", "With the same couplings, quantum spins S would have mean-field and Curie–Weiss temperatures (S + 1)/S times as large as these classical ones.", "With a U the couplings and magnons may still be too strong. Classical spins order too low, which can hide that in the temperature.", "An element's sites are numbered as they come in the structure.", "The values leave out spin–orbit coupling.", "The remaining notes are on the crystal's structure and ground state.", "In our tests on ten oxides and oxychlorides of divalent Cu, the gap in r²SCAN with a U missed measured ones by 0.4 eV on average, and was from 1.0 too narrow to 0.4 too wide.", "r²SCAN+U+rVV10 can choose the wrong magnetic order, or give one to a crystal that really has none.", "Where Cu is beyond divalent, the gap and the moments can be false: r²SCAN with a U gave both to LaCuO₃, whose films are paramagnetic metals (Wang et al., arXiv:2504.07369, 2025)."], "caution": "Some of these results are doubtful; see the notes after them.", "structure": {"origin_choice": 2, "cell": {"a": 6.304, "b": 9.631, "c": 7.202}, "sites": [["Bi", "2a", 0.25, 0.25, 0.2463], ["Cu", "2a", 0.25, 0.25, 0.7924], ["Cu", "4c", 0, 0, 0], ["Se", "4e", 0.25, 0.5565, 0.6051], ["Cl", "2b", 0.25, 0.75, 0.1412], ["O", "4e", 0.25, 0.1135, 0.9903], ["O", "4e", 0.25, 0.1181, 0.5857], ["O", "8g", 0.0393, 0.5825, 0.7512]], "relaxed_in": "r²SCAN+U+rVV10 (U = 3 eV on Cu)", "starting_structure": "a measured one from the Crystallography Open Database"}, "values": {"curie_temperature_K": null, "mean_field_temperature_K": null, "curie_weiss_temperature_K": 53, "model_keeps_the_order": null, "magnon_bandwidth_meV": null, "mean_spins_with_what_they_induce_μB": {"Cu1": 1.0, "Cu2": 1.0}, "chief_couplings": [{"pair": "Cu2–Cu2", "distance_Å": 3.15, "neighbours": 2, "J_meV": 4.77}, {"pair": "Cu2–Cu2", "distance_Å": 4.82, "neighbours": 2, "J_meV": -2.3}, {"pair": "Cu2–Cu2", "distance_Å": 5.76, "neighbours": 2, "J_meV": 0.15}, {"pair": "Cu1–Cu2", "distance_Å": 3.24, "neighbours": 4, "J_meV": 4.03}, {"pair": "Cu1–Cu2", "distance_Å": 5.51, "neighbours": 4, "J_meV": -0.19}, {"pair": "Cu1–Cu1", "distance_Å": 6.3, "neighbours": 2, "J_meV": -0.2}]}, "ground_state": {"method": "r²SCAN+U+rVV10", "program": "dft", "energy_above_hull_meV_per_atom": 0, "magnetic_order": "ferromagnetic", "kind_of_order_is_decided_in_this_method": false}, "notes_on_the_results": {"notes": ["They are fitted to E = −Σ J e·e over pairs of unit vectors, so a positive J favours parallel spins. There are 8 couplings, out to 6.4 Å, which take in those of longer bonds. Of the couplings, 2 are too small to tell from none, and taken as none. The fit has no separate term for one bond within that reach, at 6.30 Å, so its coupling is either missing or taken in by others. The fit misses the energies by 0.05 meV per spin, where those energies span 12 meV per spin.", "All of one atom's couplings add up to: Cu1 +15.0, Cu2 +12.9 meV.", "Cooled in UppASD, the model ends in a spiral or canted state, 0.03 meV per spin below this order. That gain is 0.4% of the cooled state's energy. In that state the Cu1–Cu2 pairs at 3.24 Å that are parallel in this order have a mean cosine of +0.90, and the Cu2–Cu2 pairs at 4.82 Å that are parallel in this order have a mean cosine of +0.61. The gain is under twice what the fit misses its own energies by, so it doesn't show which state is really lower.", "In a classical Monte Carlo (UppASD) the cooled state orders at 5.0 K, against 54 K in mean field. Since that state isn't the collinear order that was calculated, neither of its temperatures is given as a value. In one direction its order has next to no stiffness, since its layers or chains are hardly coupled or since couplings cancel, and a lone layer or chain of such spins never quite orders. So the Monte Carlo's figure is only an estimate: the temperature at which the order spreads across the finite sample that was simulated, or across one of its layers. Whether and where the real crystal orders would depend on its anisotropy and on quantum fluctuations, which are left out.", "The remaining notes are on the crystal's structure and ground state.", "The magnetic order is undecided, since the lowest states are too close to rank with confidence."]}, "run_times": {"this_property": ["r²SCAN+U+rVV10 single point, 15 runs (spin-polarised): from 11 s (30 atoms, 24 k-points) to 38 s (60 atoms, 12 k-points) on 16 vCPUs (AMD EPYC), summing to 6.2 min.", "UppASD, classical Heisenberg Monte Carlo temperature scan with the model's ground state (6 spins and 30 couplings per cell, supercells of some thousands of spins): 60 s on 16 vCPUs (AMD EPYC).", "Together these used 1.9 vCPU-hours."]}}